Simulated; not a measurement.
{"formula": "LaOsSi3", "space_group": "I4mm", "property": "Bader charges", "method": {"name": "r²SCAN, with Bader's analysis of the density", "program": "our DFT code", "known_error": "In our tests on over 100 crystals, our DFT code's and VASP's mean charges of an element differed by 0.01 e in the median, and by about 0.3 e at most, in perchlorates, where our DFT code's match a calculation with all the electrons."}, "notes": ["Sites are numbered by element in the order of the structure's list, and are given only where an element's atoms differ by 0.05 e or more.", "A Bader charge is not an oxidation state: in a salt it's usually smaller, and in an alloy it also counts how the atoms share the space.", "Our own script averages the atoms' charges, and gives any maximum of the density on a bond between two like atoms of a non-metal or metalloid to those atoms.", "Electrons between the atoms, as in an electride, count as an atom's unless the density has a maximum there.", "The values leave out spin–orbit coupling."], "structure": {"cell": {"a": 4.284, "c": 9.995}, "sites": [["La", "2a", 0, 0, 0], ["Os", "2a", 0, 0, 0.3427], ["Si", "2a", 0, 0, 0.5785], ["Si", "4b", 0, 0.5, 0.2379]], "relaxed_in": "r²SCAN", "starting_structure": "a calculated one from the Materials Project"}, "values": {"mean_charges_e": {"La": 1.55, "Os": -1.92, "Si": 0.12}, "charges_of_unlike_sites_e": {"Si1": -0.29, "Si2": 0.33}, "mean_basin_volumes_Å3": {"La": 20.2, "Os": 24.2, "Si": 15.8}}, "ground_state": {"method": "r²SCAN", "program": "our DFT code", "energy_above_hull_meV_per_atom": 3, "magnetic_order": "none"}, "run_times": {"this_property": ["Our DFT code, r²SCAN single point with Bader charges (5 atoms, 972 k-points): 16 s on 4 vCPUs (AMD EPYC)."]}}